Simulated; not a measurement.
{"formula": "SrSnS3", "space_group": "Pnma", "property": "point defect", "of": {"defect": "Li on Sr's site"}, "method": {"name": "DD-RSH-CAM supercell at one k-point, with the atoms held where r²SCAN left them after a search in PBEsol, and corrected for its size", "program": "VASP 6.6.1, with our DFT code for the band gap and the permittivities, and pydefect 0.10.1 for the correction", "known_error": "Four deep acceptors' levels were 0.4 to 1.2 eV deeper than measured."}, "notes": ["Charges from +1 to −1 were calculated, in a supercell of 80 atoms whose images lie 11.4 Å apart. There, at one mean-value k-point, away from Γ, VASP relaxed nine defect structures with PBEsol, and then, with r²SCAN, the best at each charge that the defect held. A relaxation stops, often at its first step in the second functional, once it is predicted to gain under 4 meV more in the first or 8 meV in the second, and that gain is counted. One that runs out of steps may have up to 50 meV left. The size correction (after Kumagai and Oba) uses a static permittivity of 14 to 20 by axis.", "This Li has no valence electron left to give once the defect's charge is −1, so at +1 the further holes are on the host's atoms. Only the nearest neighbours are listed, so longer bonds may be left out.", "The remaining notes are on the crystal's structure and ground state.", "The gap in r²SCAN is typically 20 to 30% too narrow, by our tests."], "caution": "Some of these results are doubtful; see the notes after them.", "values": {"host_band_gap_eV": 1.92, "stable_charges": null, "transition_levels": [{"charges": "+1/-1", "above_valence_band_eV": null, "below_conduction_band_eV": null}]}, "structure": {"cell": {"a": 8.336, "b": 3.888, "c": 14.179}, "sites": [["Sr", "4c", 0.0754, 0.25, 0.1769], ["Sn", "4c", 0.3278, 0.25, 0.9422], ["S", "4c", 0.2039, 0.25, 0.785], ["S", "4c", 0.3472, 0.25, 0.5047], ["S", "4c", 0.4737, 0.25, 0.1043]], "relaxed_in": "r²SCAN", "starting_structure": "a calculated one from the Materials Project"}, "ground_state": {"method": "r²SCAN", "program": "our DFT code", "energy_above_hull_meV_per_atom": 4, "magnetic_order": "none"}, "notes_on_the_results": {"notes": ["VASP then ran DD-RSH-CAM on two of the defect's structures and on the perfect cell, with the atoms held. Those are the states that were stable in r²SCAN or might become so, and the hybrid hasn't tested any other charge. The valence-band top is the perfect cell's highest level, moved by r²SCAN's step from its k-point to the true top, and the gap of 1.9 eV is DD-RSH-CAM's by our DFT code. These values leave out spin–orbit coupling, which hardly changes the ground state's gap. DD-RSH-CAM's share of exact exchange falls from 100% at short range to 14% at long range, which is the inverse of the crystal's electronic permittivity, and is half way between at 0.4 Å.", "As the Fermi level rises through the gap, the defect's charge seems to go from +1 to −1. (+1/−1) isn't settled: at a charge of 0, the search for a trapped hole found only one that has at most a quarter of its orbital on any one atom, and whose depth this method can't give. Whatever that state's energy, the charges +1 and −1 cross 0.57 eV above the valence-band top and 1.35 eV below the conduction-band bottom, so the acceptor level is at least that deep. The charge of +1 may not be stable at all, since the state at a charge of 0 may lie lower.", "Counting from the valence-band top, the study from r²SCAN's energies, in HSE06's gap of 1.6 eV, has (+1/−1) unsettled at 0.31 eV.", "At a charge of −1, it has 4 S at 2.43 to 3.16 Å, where Sr had 9 S at 3.08 to 3.48 Å (of which 5 S are now 3.61 to 4.57 Å away), and lies 1.1 Å off the site. At a charge of +1, it has 5 S at 2.43 to 3.33 Å, where Sr had 9 S at 3.08 to 3.48 Å (of which 4 S are now 3.57 to 4.48 Å away), and lies 1.3 Å off the site, and 2 S atoms have moved 0.9 Å towards the defect's site, and two S have formed a bond of 2.10 Å."]}, "run_times": {"this_property": ["Our DFT code, r²SCAN DFPT permittivity and Born charges with their ground state (20 atoms, 60 k-points, further k-points of its own for the field's response): 56 s on 16 vCPUs (AMD EPYC).", "Our DFT code, RPA@r²SCAN dielectric matrix at one q-point with its ground state (20 atoms, 2 k-points, 1,917 empty bands, 150 eV screening cutoff): 73 s on 16 vCPUs (AMD EPYC).", "Our DFT code, DD-RSH-CAM single point (20 atoms, 32 k-points): 2.6 min on 32 vCPUs (Intel Xeon).", "Our DFT code, DD-RSH-CAM's screened stand-in single point with band energies (20 atoms, 32 k-points, bands at 4 k-points): 1.7 min on 32 vCPUs (AMD EPYC).", "Our DFT code, r²SCAN single point (20 atoms, 24 k-points): 17 s on 4 vCPUs (AMD EPYC).", "Our DFT code, HSE06 single point with band energies (20 atoms, 32 k-points, bands at 4 k-points): 2.6 min on 32 vCPUs (AMD EPYC).", "Our DFT code, r²SCAN single point with band energies (20 atoms, 42 k-points, bands at 4 k-points): 23 s on 4 vCPUs (AMD EPYC).", "Our DFT code, r²SCAN DFPT Γ-point phonons, permittivity and Born charges with their ground state (20 atoms, 60 k-points, further k-points of its own for the field's response): 1.7 min on 16 vCPUs (AMD EPYC).", "pydefect, finite-size charge corrections, 18 runs: 2 to 4 s each on 4 vCPUs, summing to 48 s.", "Its runs, timed or not, include those on the perfect crystal, and the semilocal search for the defect's structures."]}}